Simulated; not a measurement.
{"step": "CH2CC* → CHCC* + H*", "face": "Co(0001)", "about": "Part of a network of reactions for the thermal atomic layer deposition of Co on itself. The slab was cut from the crystal at rev-vdW-DF2's lattice (a = 2.478, c = 4.003 Å), and is 6.0 Å thick, with its lowest 50% of atoms held. It's a magnet in rev-vdW-DF2, with up to 1.7 μB on an atom, and the learned potentials that proposed its structures take no spin. In rev-vdW-DF2's tests of this slab with Cl, CO and an adatom, a finer k-mesh than the energies' moved an energy of adsorption by up to 0.02 eV (1.2%), a wider cell (where the site was the same) by 0.01 eV (0.7%), and more held layers by 0.02 eV (0.9%), where the percentages are of those energies' mean size. r²SCAN+rVV10 makes the clean slab a stronger magnet than rev-vdW-DF2 does (1.80 μB an atom against 1.67), and can stand apart on it: counted from CH₄ and H₂, it puts a C atom 0.67 eV higher, against at most 0.13 on the pure metals without spin.", "method": "Plane-wave PAW DFT in our DFT code. rev-vdW-DF2 made the structures and vibrations, from starts that learned potentials proposed, and r²SCAN+rVV10, optB88-vdW and RPBE are single points on those structures. optB88-vdW is close kin to rev-vdW-DF2, so their agreement shows little, and RPBE has no dispersion, so it binds large fragments too weakly. A star marks what is adsorbed. Each fragment is alone in its cell on a clean face, where a film that grows is crowded and rough. Energies are electronic, with no zero-point energy unless they say so. The slab is Co64, with its lowest 32 atoms held, in a cell of 0.85 nm² by 22.5 Å, with a dipole correction. Its k-mesh is 2×2 shifted for structures and 3×3 shifted for energies, which are extrapolated from a Gaussian smearing of 0.2 eV. Each energy had a search for lower electronic states. rev-vdW-DF2's also tested for a magnet, and the other methods have spin only where it found one. Wavenumbers are with the slab held still, so by the reduced mass the stretch of a bond to one of its atoms is too low, by up to about half where that atom is much the lighter. Reactants and products are each at their lowest found, and apart, from runs that aren't among those timed here. Atoms count as bonded within 1.22 times the sum of their covalent radii plus 0.1 Å, and hollows of different stacking aren't told apart.", "search": "The learned potential PET-MAD began 18 scans and 40 guesses with the bonds half made, and refined the lowest, which it also tried at 24 other places. Another learned potential climbed from 32 copies of the lowest tops. DFT tried 3 of the lowest paths, and a lower one may exist. Moves between sites and conformers are taken to be faster than the step. One calculator jumped between all these structures, which is the likely cause of any warning on its trajectory's energy.", "known_errors": ["Against 15 barriers of small molecules on Ru, Rh, Ir and NiAl, derived from measurements (three are those of functionals that match molecular beams, one of them RPBE), the mean absolute error was 0.41 eV (46% of the mean size) in rev-vdW-DF2, 0.50 (55%) in r²SCAN+rVV10, 0.35 (39%) in optB88-vdW and 0.16 (18%) in RPBE. On average rev-vdW-DF2 put the 7 from the gas 0.56 eV (77%) too low, the 5 splittings on the surface 0.29 eV (31%) too low and the 3 recombinations 0.28 eV (22%) too high. In rev-vdW-DF2, 29 differences between them of over 0.2 eV (0.87 on average) were 58% off, and 86% had the right sign. So rev-vdW-DF2 missed our pass mark (0.2 eV and 25%, with differences under 50% off and 85% right in sign). RPBE met it. Trends between faces are barely tested. No measured case had a halogen, a precursor or a large ligand, or was on Mo or a silicide.", "A random 162 steps were searched again on PET-MAD alone, about three times as hard and from another seed. In rev-vdW-DF2 its top was over 0.1 eV lower (about 14% of a typical barrier) in 24, and that much higher in 11. Only 10 of the lower ones were converged saddles that lead to the products, and those were at most 0.5 eV lower.", "As a test of the program alone, VASP made r²SCAN+rVV10 single points on the same structures for 1099 steps of smaller fragments without spin. Its barriers differed from our DFT code's by a mean 0.004 eV (0.6% of their mean size), and by at most 0.03."], "outcome": "The top is a saddle that was converged on DFT's forces, with a negative curvature along its mode. DFT relaxations from its two sides gave the structures before and after it. Those could stop at 0.05 eV/Å, so either may be a shelf and no true minimum.", "top_above_the_reactants_eV": {"rev-vdW-DF2": 0.85, "r²SCAN+rVV10": 0.98, "optB88-vdW": 0.92, "RPBE": 1.0, "range": "0.15 eV, 16% of their mean size (0.13 eV without RPBE)"}, "reaction_energy_eV": {"rev-vdW-DF2": 0.12, "r²SCAN+rVV10": 0.09, "optB88-vdW": 0.21, "RPBE": 0.33, "range": "0.24 eV, 128% of their mean size (0.12 eV without RPBE)", "signs": "agree"}, "rates": {"about": "By transition-state theory, at kT/h over the highest in free energy of the top and the two sides, with no tunnelling, diffusion or count of equivalent paths. Where two fragments meet, a constant is per site, and is to be multiplied by both coverages. The adsorbate's atoms vibrate harmonically on a rigid slab, with imaginary modes and those under 50 cm⁻¹ raised to that, which understates the entropy of what is loosely bound.", "°C": [200, 300, 400], "forward": {"rev-vdW-DF2_zero_point_change_to_the_top_eV": -0.15, "rev-vdW-DF2_prefactor_over_the_top_at_300_°C_per_s": "5.0e+12", "log10_rate_constant_per_s": {"rev-vdW-DF2": [5.2, 6.5, 7.5], "r²SCAN+rVV10": [3.8, 5.4, 6.6], "optB88-vdW": [4.5, 5.9, 7.0], "RPBE": [3.6, 5.2, 6.4], "range": [1.6, 1.3, 1.1], "range_without_RPBE": [1.4, 1.1, 0.9]}}, "backward": {"rev-vdW-DF2_zero_point_change_to_the_top_eV": -0.02, "rev-vdW-DF2_prefactor_over_the_top_at_300_°C_per_s": "1.1e+13", "log10_rate_constant_per_s": {"rev-vdW-DF2": [5.3, 6.7, 7.7], "r²SCAN+rVV10": [3.7, 5.4, 6.6], "optB88-vdW": [5.6, 6.9, 7.9], "RPBE": [6.0, 7.2, 8.1], "range": [2.3, 1.8, 1.5], "range_without_RPBE": [1.9, 1.5, 1.3]}}}, "in_rev-vdW-DF2": {"apart": {"CH2CC*": "C to 3 Co (×2); C to 1 Co", "CHCC*": "C to 3 Co (×3)", "H*": "H to 3 Co"}, "along_the_path": {"before": {"eV_against_the_top_on_the_structures_mesh": -0.83, "parting_C3–H5_Å": 1.09, "bonded": "C to 3 Co (×2); C to 1 Co"}, "top": {"eV_against_the_top_on_the_structures_mesh": 0.0, "parting_C3–H5_Å": 1.62, "bonded": "C to 3 Co; C to 2 Co (×2); H to 1 Co"}, "after": {"eV_against_the_top_on_the_structures_mesh": -0.6, "parting_C3–H5_Å": 2.78, "bonded": "C to 3 Co; C to 2 Co (×2); H to 3 Co"}}, "at_the_top": {"bonds_to_the_slab_Å": {"C1–Co(s)": [1.91, 1.94, 1.97], "C2–Co(s)": [1.97, 2.12], "C3–Co(s)": [1.99, 2.02], "H5–Co(s)": [1.53]}, "own_bonds_Å": {"C1–C2": 1.35, "C2–C3": 1.4, "C3–H4": 1.09}, "bader_charge_e": -0.99, "bader_charges_e": {"C1": -0.41, "C2": -0.4, "C3": -0.2, "H4": 0.08, "H5": -0.06}, "work_function_eV": {"clean": 5.21, "with_it": 4.94}, "d_band_centre_of_the_bonded_atoms_when_clean_eV": -1.39, "moment_of_the_cell_μB": {"clean": 106.89, "with_it": 104.23}, "largest_move_of_a_slab_atom_Å": 0.19, "wavenumbers_cm-1": "900i 200 240 295 369 392 462 494 521 798 930 1076 1527 1753 3027", "structure_Å": "C1 0.00 0.00 1.27; C2 0.46 -1.25 1.49; C3 1.13 -2.47 1.67; H4 1.07 -3.06 2.59; H5 2.74 -2.28 1.58; Co(s) -1.38 -0.61 0.06; Co(s) -0.09 1.56 0.16; Co(s) 1.26 -0.51 -0.15; Co(s) -0.08 -2.74 0.07; Co(s) 2.39 -2.73 0.16"}}, "run_times": ["a search for a fragment's poses with the learned potential PET-MAD (69 atoms): 323 s on 16 vCPUs (AMD EPYC).", "a search for a step's saddles with the learned potential PET-MAD (69 atoms): 442 s on 16 vCPUs (AMD EPYC).", "rev-vdW-DF2 search for a saddle and its ends in our DFT code, with the learned potential PET-MAD choosing the steps, 2 runs (69 atoms): 644 to 821 s each on 16 vCPUs (AMD EPYC).", "rev-vdW-DF2 relaxation of a slab in our DFT code (64 atoms): 82 s on 16 vCPUs (Intel Xeon).", "rev-vdW-DF2 single point on a slab in our DFT code, with a search for lower electronic states, 3 runs (64 to 69 atoms): 138 to 331 s each on 16 vCPUs (Intel Xeon).", "r²SCAN+rVV10 single point on a slab in our DFT code, with a search for lower electronic states, 2 runs (64 to 69 atoms): 241 to 952 s each on 16 vCPUs (AMD EPYC, Intel Xeon).", "optB88-vdW single point on a slab in our DFT code, with a search for lower electronic states, 2 runs (64 to 69 atoms): 168 to 277 s each on 16 vCPUs (AMD EPYC, Intel Xeon).", "RPBE single point on a slab in our DFT code, with a search for lower electronic states, 2 runs (64 to 69 atoms): 124 to 407 s each on 16 vCPUs (AMD EPYC, Intel Xeon).", "searches for saddles and their ends with a learned potential, and not DFT (69 atoms): 21 s on one shared H100.", "rev-vdW-DF2 force constants of an adsorbate by finite differences in our DFT code (69 atoms): 1,675 s on 16 vCPUs (Intel Xeon)."]}